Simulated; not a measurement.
{"formula": "Li2B10H10", "space_group": "P6_422", "property": "Raman spectrum", "method": {"name": "harmonic modes at Γ, from force constants, Born charges and Raman tensors by perturbation theory in r²SCAN, with Placzek's formula for a powder's areas at 532 nm and 300 K, off resonance", "program": "The DFT code, with our own scripts for the modes, their symmetries and their areas", "known_error": "In our tests on 40 insulators, half of 110 measured Raman lines were met within 1.4%, and nine in ten within 7%; the line of largest area was the one that is measured strongest in 8 of 10 crystals (whose spectra we took from memory), and no efficiency was set against a measured one."}, "notes": ["Strongest means of largest area. Widths aren't calculated, and a narrow line may stand taller.", "Only a few kinds of bond are examined in naming a mode's motion, so it may also stretch others.", "Polar modes are given at their transverse frequencies, with only the Raman area that is scattered within about 15 cm⁻¹ of those. Their longitudinal and oblique waves scatter at other frequencies, and are left out of the lines, the total and the shares.", "Stability away from Γ wasn't calculated.", "The remaining notes are on the crystal's structure and ground state.", "The gap in r²SCAN is typically 20 to 30% too narrow, by our tests."], "values": {"lines_allowed_by_symmetry": 80, "strongest_line_cm-1": 2605, "strongest_line_percent_of_area": 26, "strongest_line_efficiency_1e-9_per_cm_per_sr": 230, "total_efficiency_1e-9_per_cm_per_sr": 870, "lines": [{"frequency_cm-1": 79, "symmetry": "E1", "area_percent_of_strongest": 12, "kinetic_energy_and_motion": "B 85%; shifts B₁₀H₁₀ groups"}, {"frequency_cm-1": 114, "symmetry": "E1", "area_percent_of_strongest": "<1", "kinetic_energy_and_motion": "B 72%, H 20%; turns B₁₀H₁₀ groups"}, {"frequency_cm-1": 125, "symmetry": "E2", "area_percent_of_strongest": "<1", "kinetic_energy_and_motion": "B 88%; shifts B₁₀H₁₀ groups"}, {"frequency_cm-1": 145, "symmetry": "E1", "area_percent_of_strongest": 1, "kinetic_energy_and_motion": "B 71%, H 17%; turns B₁₀H₁₀ groups"}, {"frequency_cm-1": 155, "symmetry": "E2", "area_percent_of_strongest": 9, "kinetic_energy_and_motion": "B 82%, H 17%; turns B₁₀H₁₀ groups"}, {"frequency_cm-1": 229, "symmetry": "E1", "area_percent_of_strongest": "<1", "kinetic_energy_and_motion": "Li 90%"}, {"frequency_cm-1": 245, "symmetry": "E2", "area_percent_of_strongest": "<1", "kinetic_energy_and_motion": "Li 99%"}, {"frequency_cm-1": 252, "symmetry": "A1", "area_percent_of_strongest": "<1", "kinetic_energy_and_motion": "Li 98%"}, {"frequency_cm-1": 255, "symmetry": "E1", "area_percent_of_strongest": "<1", "kinetic_energy_and_motion": "Li 81%, B 16%"}, {"frequency_cm-1": 279, "symmetry": "E1", "area_percent_of_strongest": "<1", "kinetic_energy_and_motion": "Li 96%"}, {"frequency_cm-1": 300, "symmetry": "E1", "area_percent_of_strongest": "<1", "kinetic_energy_and_motion": "Li 89%"}, {"frequency_cm-1": 315, "symmetry": "E2", "area_percent_of_strongest": "<1", "kinetic_energy_and_motion": "Li 95%"}, {"frequency_cm-1": 470, "symmetry": "E2", "area_percent_of_strongest": "<1", "kinetic_energy_and_motion": "B 84%, H 16%; stretches B–B antisymmetrically"}, {"frequency_cm-1": 474, "symmetry": "A1", "area_percent_of_strongest": "<1", "kinetic_energy_and_motion": "B 85%; stretches B–B antisymmetrically"}, {"frequency_cm-1": 488, "symmetry": "E1", "area_percent_of_strongest": "<1", "kinetic_energy_and_motion": "B 83%, H 16%; stretches B–B antisymmetrically"}, {"frequency_cm-1": 498, "symmetry": "E2", "area_percent_of_strongest": "<1", "kinetic_energy_and_motion": "B 85%; stretches B–B antisymmetrically"}, {"frequency_cm-1": 550, "symmetry": "E2", "area_percent_of_strongest": "<1", "kinetic_energy_and_motion": "B 83%, H 17%; stretches B–B antisymmetrically"}, {"frequency_cm-1": 552, "symmetry": "E1", "area_percent_of_strongest": "<1", "kinetic_energy_and_motion": "B 83%, H 16%; stretches B–B antisymmetrically"}, {"frequency_cm-1": 595, "symmetry": "E2", "area_percent_of_strongest": "<1", "kinetic_energy_and_motion": "B 77%, H 23%; stretches B–B antisymmetrically"}, {"frequency_cm-1": 602, "symmetry": "E1", "area_percent_of_strongest": 4, "kinetic_energy_and_motion": "B 74%, H 26%; stretches B–B antisymmetrically"}, {"frequency_cm-1": 631, "symmetry": "E2", "area_percent_of_strongest": "<1", "kinetic_energy_and_motion": "B 85%; stretches B–B antisymmetrically"}, {"frequency_cm-1": 634, "symmetry": "A1", "area_percent_of_strongest": 5, "kinetic_energy_and_motion": "B 89%; stretches B–B antisymmetrically"}, {"frequency_cm-1": 638, "symmetry": "E1", "area_percent_of_strongest": 5, "kinetic_energy_and_motion": "B 86%; stretches B–B antisymmetrically"}, {"frequency_cm-1": 641, "symmetry": "E2", "area_percent_of_strongest": 5, "kinetic_energy_and_motion": "B 89%; stretches B–B antisymmetrically"}, {"frequency_cm-1": 644, "symmetry": "A1", "area_percent_of_strongest": 3, "kinetic_energy_and_motion": "B 86%; stretches B–B antisymmetrically"}, {"frequency_cm-1": 674, "symmetry": "E2", "area_percent_of_strongest": "<1", "kinetic_energy_and_motion": "H 53%, B 47%"}, {"frequency_cm-1": 681, "symmetry": "E1", "area_percent_of_strongest": "<1", "kinetic_energy_and_motion": "B 88%; stretches B–B antisymmetrically"}, {"frequency_cm-1": 692, "symmetry": "E2", "area_percent_of_strongest": "<1", "kinetic_energy_and_motion": "B 97%; stretches B–B antisymmetrically"}, {"frequency_cm-1": 694, "symmetry": "A1", "area_percent_of_strongest": 2, "kinetic_energy_and_motion": "B 97%; stretches B–B antisymmetrically"}, {"frequency_cm-1": 700, "symmetry": "E1", "area_percent_of_strongest": "<1", "kinetic_energy_and_motion": "H 53%, B 47%"}, {"frequency_cm-1": 726, "symmetry": "E1", "area_percent_of_strongest": "<1", "kinetic_energy_and_motion": "B 56%, H 44%; stretches B–B"}, {"frequency_cm-1": 730, "symmetry": "A1", "area_percent_of_strongest": 3, "kinetic_energy_and_motion": "B 67%, H 33%; stretches B–B"}, {"frequency_cm-1": 731, "symmetry": "E2", "area_percent_of_strongest": "<1", "kinetic_energy_and_motion": "B 66%, H 34%; stretches B–B"}, {"frequency_cm-1": 759, "symmetry": "E1", "area_percent_of_strongest": 4, "kinetic_energy_and_motion": "B 51%, H 49%"}, {"frequency_cm-1": 766, "symmetry": "E1", "area_percent_of_strongest": 3, "kinetic_energy_and_motion": "B 70%, H 30%; stretches B–B"}, {"frequency_cm-1": 778, "symmetry": "E2", "area_percent_of_strongest": 1, "kinetic_energy_and_motion": "H 61%, B 39%; bends B₁₀H₁₀ groups"}, {"frequency_cm-1": 785, "symmetry": "E2", "area_percent_of_strongest": "<1", "kinetic_energy_and_motion": "B 59%, H 41%; stretches B–B"}, {"frequency_cm-1": 788, "symmetry": "A1", "area_percent_of_strongest": 49, "kinetic_energy_and_motion": "B 76%, H 24%; stretches B–B"}, {"frequency_cm-1": 833, "symmetry": "E2", "area_percent_of_strongest": 9, "kinetic_energy_and_motion": "H 71%, B 29%; bends B₁₀H₁₀ groups"}, {"frequency_cm-1": 838, "symmetry": "E1", "area_percent_of_strongest": "<1", "kinetic_energy_and_motion": "H 61%, B 38%; bends B₁₀H₁₀ groups"}, {"frequency_cm-1": 848, "symmetry": "E1", "area_percent_of_strongest": "<1", "kinetic_energy_and_motion": "H 73%, B 27%; bends B₁₀H₁₀ groups"}, {"frequency_cm-1": 858, "symmetry": "E1", "area_percent_of_strongest": 2, "kinetic_energy_and_motion": "H 54%, B 46%"}, {"frequency_cm-1": 864, "symmetry": "E2", "area_percent_of_strongest": "<1", "kinetic_energy_and_motion": "H 66%, B 34%; bends B₁₀H₁₀ groups"}, {"frequency_cm-1": 873, "symmetry": "A1", "area_percent_of_strongest": 24, "kinetic_energy_and_motion": "H 67%, B 33%; bends B₁₀H₁₀ groups"}, {"frequency_cm-1": 879, "symmetry": "E1", "area_percent_of_strongest": 3, "kinetic_energy_and_motion": "H 70%, B 30%; bends B₁₀H₁₀ groups"}, {"frequency_cm-1": 889, "symmetry": "E2", "area_percent_of_strongest": "<1", "kinetic_energy_and_motion": "H 62%, B 38%; bends B₁₀H₁₀ groups"}, {"frequency_cm-1": 890, "symmetry": "A1", "area_percent_of_strongest": 7, "kinetic_energy_and_motion": "H 62%, B 38%; bends B₁₀H₁₀ groups"}, {"frequency_cm-1": 903, "symmetry": "E2", "area_percent_of_strongest": "<1", "kinetic_energy_and_motion": "H 54%, B 46%"}, {"frequency_cm-1": 911, "symmetry": "E1", "area_percent_of_strongest": "<1", "kinetic_energy_and_motion": "B 77%, H 23%; stretches B–B antisymmetrically"}, {"frequency_cm-1": 912, "symmetry": "E2", "area_percent_of_strongest": "<1", "kinetic_energy_and_motion": "H 68%, B 32%; bends B₁₀H₁₀ groups"}, {"frequency_cm-1": 916, "symmetry": "E1", "area_percent_of_strongest": 1, "kinetic_energy_and_motion": "H 66%, B 34%; bends B₁₀H₁₀ groups"}, {"frequency_cm-1": 941, "symmetry": "E2", "area_percent_of_strongest": "<1", "kinetic_energy_and_motion": "H 64%, B 36%; bends B₁₀H₁₀ groups"}, {"frequency_cm-1": 943, "symmetry": "E2", "area_percent_of_strongest": 1, "kinetic_energy_and_motion": "B 58%, H 42%; stretches B–B antisymmetrically"}, {"frequency_cm-1": 945, "symmetry": "A1", "area_percent_of_strongest": 13, "kinetic_energy_and_motion": "H 68%, B 32%; bends B₁₀H₁₀ groups"}, {"frequency_cm-1": 953, "symmetry": "E1", "area_percent_of_strongest": "<1", "kinetic_energy_and_motion": "B 56%, H 44%"}, {"frequency_cm-1": 963, "symmetry": "E2", "area_percent_of_strongest": "<1", "kinetic_energy_and_motion": "H 90%; bends B₁₀H₁₀ groups"}, {"frequency_cm-1": 964, "symmetry": "A1", "area_percent_of_strongest": 2, "kinetic_energy_and_motion": "H 91%; bends B₁₀H₁₀ groups"}, {"frequency_cm-1": 969, "symmetry": "E1", "area_percent_of_strongest": 3, "kinetic_energy_and_motion": "H 57%, B 43%; bends B₁₀H₁₀ groups"}, {"frequency_cm-1": 969, "symmetry": "E2", "area_percent_of_strongest": "<1", "kinetic_energy_and_motion": "B 67%, H 33%; stretches B–B"}, {"frequency_cm-1": 1013, "symmetry": "E1", "area_percent_of_strongest": "<1", "kinetic_energy_and_motion": "H 82%, B 18%; bends B₁₀H₁₀ groups"}, {"frequency_cm-1": 1019, "symmetry": "E1", "area_percent_of_strongest": "<1", "kinetic_energy_and_motion": "H 86%; bends B₁₀H₁₀ groups"}, {"frequency_cm-1": 1027, "symmetry": "E2", "area_percent_of_strongest": 1, "kinetic_energy_and_motion": "H 79%, B 20%; bends B₁₀H₁₀ groups"}, {"frequency_cm-1": 1055, "symmetry": "E2", "area_percent_of_strongest": "<1", "kinetic_energy_and_motion": "H 60%, B 40%; bends B₁₀H₁₀ groups"}, {"frequency_cm-1": 1073, "symmetry": "E2", "area_percent_of_strongest": 7, "kinetic_energy_and_motion": "B 59%, H 41%; stretches B–B"}, {"frequency_cm-1": 1073, "symmetry": "A1", "area_percent_of_strongest": 11, "kinetic_energy_and_motion": "B 58%, H 42%; stretches B–B"}, {"frequency_cm-1": 1090, "symmetry": "E1", "area_percent_of_strongest": "<1", "kinetic_energy_and_motion": "H 63%, B 36%; bends B₁₀H₁₀ groups"}, {"frequency_cm-1": 1123, "symmetry": "E1", "area_percent_of_strongest": "<1", "kinetic_energy_and_motion": "B 53%, H 46%"}, {"frequency_cm-1": 2554, "symmetry": "E1", "area_percent_of_strongest": 11, "kinetic_energy_and_motion": "H 91%; stretches B–H"}, {"frequency_cm-1": 2556, "symmetry": "A1", "area_percent_of_strongest": 10, "kinetic_energy_and_motion": "H 91%; stretches B–H"}, {"frequency_cm-1": 2557, "symmetry": "E2", "area_percent_of_strongest": "<1", "kinetic_energy_and_motion": "H 91%; stretches B–H"}, {"frequency_cm-1": 2559, "symmetry": "E2", "area_percent_of_strongest": 24, "kinetic_energy_and_motion": "H 91%; stretches B–H"}, {"frequency_cm-1": 2560, "symmetry": "E1", "area_percent_of_strongest": 5, "kinetic_energy_and_motion": "H 91%; stretches B–H"}, {"frequency_cm-1": 2579, "symmetry": "E1", "area_percent_of_strongest": 5, "kinetic_energy_and_motion": "H 91%; stretches B–H"}, {"frequency_cm-1": 2580, "symmetry": "A1", "area_percent_of_strongest": 19, "kinetic_energy_and_motion": "H 91%; stretches B–H"}, {"frequency_cm-1": 2582, "symmetry": "E1", "area_percent_of_strongest": "<1", "kinetic_energy_and_motion": "H 91%; stretches B–H"}, {"frequency_cm-1": 2585, "symmetry": "E2", "area_percent_of_strongest": 1, "kinetic_energy_and_motion": "H 91%; stretches B–H"}, {"frequency_cm-1": 2587, "symmetry": "E1", "area_percent_of_strongest": 2, "kinetic_energy_and_motion": "H 91%; stretches B–H"}, {"frequency_cm-1": 2594, "symmetry": "E2", "area_percent_of_strongest": "<1", "kinetic_energy_and_motion": "H 91%; stretches B–H"}, {"frequency_cm-1": 2602, "symmetry": "E2", "area_percent_of_strongest": "<1", "kinetic_energy_and_motion": "H 90%; stretches B–H"}, {"frequency_cm-1": 2605, "symmetry": "A1", "area_percent_of_strongest": 100, "kinetic_energy_and_motion": "H 90%; stretches B–H"}], "optical_modes_by_where_symmetry_allows_them": {"Raman": "15A1 + 32E2", "infrared": "16A2", "Raman and infrared": "33E1", "neither Raman nor infrared": "18B1 + 16B2"}, "mean_electronic_permittivity": 2.81}, "structure": {"cell": {"a": 7.033, "c": 14.694}, "sites": [["Li", "6f", 0.5, 0, 0.2446], ["B", "6i", 0.3486, 0.6972, 0], ["B", "12k", 0.1215, 0.4902, 0.2517], ["B", "12k", 0.1245, 0.3925, 0.3668], ["H", "6i", 0.2504, 0.5008, 0], ["H", "12k", 0.0886, 0.2711, 0.6033], ["H", "12k", 0.1931, 0.4626, 0.1823]], "relaxed_in": "r²SCAN", "starting_structure": "a measured one, of the deuterated compound, from the Crystallography Open Database"}, "ground_state": {"method": "r²SCAN", "program": "dft", "energy_above_hull_meV_per_atom": 63, "magnetic_order": "none"}, "notes_on_the_results": {"notes": ["In the vibration at 2605 cm⁻¹, with the largest move of an atom taken as 0.1 Å, the first-order changes of length include +0.07 to +0.11 Å for B–H (1.20 Å long).", "For the three strongest lines, the sites with at least 15% of the kinetic energy are: H3 (49%), H1 (24%) and H2 (17%) in the A1 line at 2605 cm⁻¹; B3 (46%) and B2 (30%) in the A1 line at 788 cm⁻¹; H2 (82%) in the E2 line at 2559 cm⁻¹. An element's sites are numbered in the structure's order."]}, "run_times": {"this_property": ["r²SCAN DFPT Γ-point phonons, permittivity and Born charges with their ground state (66 atoms, 32 k-points): 18 min on 16 vCPUs (AMD EPYC).", "r²SCAN DFPT Raman tensors and χ⁽²⁾ with their ground state (66 atoms, 18 k-points, further k-points of its own for the field's response): 2.1 min on 16 vCPUs (AMD EPYC).", "Together these used 5.4 vCPU-hours."]}}